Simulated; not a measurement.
{"formula": "Zr7In3", "space_group": "C2/m", "property": "relaxed structure and formation energy", "method": {"name": "r²SCAN", "program": "dft", "known_error": "On alloys and other crystals with few anions or none in our tests, it missed measured formation enthalpies by 0.05 eV per atom and volumes by 1.5% on average. Its competing phases and elements may have used any of our builds. Put on one zero, their energies agreed within 0.13 meV per atom in nine of ten, but about one magnetic run in fifty ended in another state."}, "notes": ["A learned potential took the relaxation's first steps, and DFT finished it. No distortion of lower symmetry was looked for, except any that an order of spins or orbitals brings, so the crystal may be unstable against one.", "The hull is built from a list of measured and predicted phases of these elements, in the same method. Most of those were relaxed by a learned potential and then loosely by DFT, which in a few left the potential's cell as it was.", "In our tests the cohesive energies of 22 transition metals missed by 0.4 eV per atom on average, and a compound carries its elements' errors in proportion.", "The states at the Fermi level are averaged over about 0.1 eV.", "A label such as Zr1 counts that element's sites, in the structure's order.", "The formation energy is relative to ω-Zr (lower in r²SCAN than its usual form) and tetragonal In.", "Our list of phases has no other structure of this formula, so none was compared."], "structure": {"cell": {"a": 16.196, "b": 4.475, "c": 6.328, "beta": 102.89}, "sites": [["Zr", "2a", 0, 0, 0], ["Zr", "4i", 0.2025, 0, 0.6012], ["Zr", "4i", 0.3952, 0, 0.2001], ["Zr", "4i", 0.4075, 0, 0.6979], ["In", "2c", 0, 0, 0.5], ["In", "4i", 0.1959, 0, 0.1077]], "relaxed_in": "r²SCAN", "before_relaxation": {"source": "a calculated one from the Alexandria database", "space_group": "C2/m", "cell": {"a": 16.231, "b": 4.469, "c": 6.348, "beta": 102.64}, "sites": [["Zr", "2a", 0, 0, 0], ["Zr", "4i", 0.2021, 0, 0.6012], ["Zr", "4i", 0.3957, 0, 0.1999], ["Zr", "4i", 0.4069, 0, 0.6983], ["In", "2c", 0, 0, 0.5], ["In", "4i", 0.1963, 0, 0.1078]]}}, "values": {"formation_energy_eV_per_atom": -0.287, "energy_above_hull_meV_per_atom": 42, "cohesive_energy_eV_per_atom": 4.99, "band_gap_eV": 0.0, "states_at_fermi_level_per_eV_per_atom": 1.03, "unenhanced_sommerfeld_coefficient_mJ_per_K2_per_mol_of_atoms": 2.43, "density_g_per_cm3": 7.3, "volume_Å3_per_atom": 22.35, "magnetic_order": "none", "dimensions_of_bonding": 3, "is_polar": false, "nearest_neighbours_Å": {"Zr–In": 3.09, "Zr–Zr": 3.1}, "neighbours": {"Zr1": "4 In (2 at 3.09 and 2 at 3.16 Å) and 8 Zr (4 at 3.10 and 4 at 3.23 Å) [cuboctahedron]", "Zr2": "5 In at 3.10 to 3.23 Å and 7 Zr at 3.15 to 3.24 Å [cuboctahedron]", "Zr3": "7 Zr at 3.11 to 3.23 Å and 5 In (2 at 3.11, 1 at 3.15 and 2 at 3.17 Å) [cuboctahedron]", "Zr4": "8 Zr at 3.10 to 3.24 Å and 4 In (2 at 3.11 and 2 at 3.20 Å) [cuboctahedron]", "In1": "12 Zr at 3.11 to 3.20 Å [cuboctahedron]", "In2": "10 Zr at 3.09 to 3.23 Å and 2 In at 3.32 Å [cuboctahedron]"}, "lowest_mixture_of_other_formulas": [{"formula": "Zr3In", "space_group": "Pm-3m", "share_of_atoms": 0.6, "formation_energy_eV_per_atom": -0.298, "structure_is_from": "the Materials Project"}, {"formula": "Zr5In3", "space_group": "I4/mcm", "share_of_atoms": 0.4, "formation_energy_eV_per_atom": -0.375, "structure_is_by_analogy": true}], "energy_above_that_mixture_meV_per_atom": 42}, "notes_on_the_results": {"notes": ["The relaxed crystal is itself among the listed phases, one from Alexandria.", "No lower state came from starting with parallel or opposed spins."]}, "run_times": {"relaxation_and_ground_state": ["The learned potential PET-MAD, first guess at the structure, which DFT may not use (10 atoms): 12 s on 4 vCPUs (Intel Xeon).", "r²SCAN single point, 2 runs (10 atoms): 11 s (196 k-points, light settings) and 20 s (48 k-points, spin-polarised) on 4 vCPUs (AMD EPYC).", "r²SCAN single point, 18 runs (10 atoms): from 10 s (392 k-points) to 17 s (196 k-points, spin-polarised, light settings) on 16 vCPUs (AMD EPYC), summing to 4.2 min.", "r²SCAN relaxation (10 atoms, 200 k-points, 6 steps): 15 s on 16 vCPUs (AMD EPYC).", "r²SCAN single point with band energies (10 atoms, 200 k-points, bands at 282 k-points): 14 s on 16 vCPUs (AMD EPYC).", "Together these used 79 vCPU-minutes."]}}